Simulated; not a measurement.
{"formula": "Ba2PdCl6", "space_group": "P2_1/c", "property": "orbital make-up of the electronic states", "method": {"name": "r²SCAN+rVV10, with Löwdin's projections of the states", "program": "our DFT code", "known_error": "In our tests on 61 crystals, our DFT code and VASP agreed within 0.05 eV on a centre and 1 point on a share nine times in ten, but another choice of orbitals often changes a share by 10 to 60% of itself, and typically moves a centre by 0.1 eV, or by 0.3 for an early metal's d and 0.7 for a metal's p."}, "notes": ["Our DFT code projects the states on free atoms' orbitals, made orthogonal by Löwdin's method, and our own script averages over energy, so counts and shares are approximate.", "A shell's centre is the mean energy of the middle 80% of its filled states, over all its element's atoms, and its marks are the means around their 10% and 90% points. Its count includes its share of the bonds, so a formally empty shell has one too.", "Energies are from the valence-band top, and states are counted down to −12 eV, or −17 for Ba 5p and Cl 3p. A shell may have gaps between its marks, so its centre is a mean and needn't be a level. Weight in a distant band can pull a mark far out, and the centre too.", "The shares of the highest filled and the lowest empty state are means over any states that are degenerate with them. Those within 0.3 eV can differ, since a flatter band nearby can outweigh that state.", "The rest of the states lies in shells that aren't named, such as most elements' outer s, or in no orbital, as between the atoms. Most metals' empty p shells aren't projected on, so their neighbours' counts and shares take in part of that weight.", "The empty d shell of Ba is projected on for the shares, and not for the counts.", "The d shell of Ba is wide enough to take in part of the neighbours' states, so its weight in the filled states can be too high.", "These states are calculated without spin–orbit coupling, which would split Ba 5p.", "The remaining notes are on the crystal's structure and ground state.", "In our tests on compounds of Rh, Ir, Pd, Pt or Au with oxygen or a halogen, the gap in r²SCAN+rVV10 was typically 30 to 50% narrower than HSE06's, which may itself be too wide."], "values": {"filled_shells": {"Ba 5p": {"electrons_per_atom": 6.0, "centre_eV": -11.04, "lower_mark_eV": -11.4, "upper_mark_eV": -10.7}, "Pd 4d": {"electrons_per_atom": 8.8, "centre_eV": -1.66, "lower_mark_eV": -4.4, "upper_mark_eV": -0.2}, "Cl 3p": {"electrons_per_atom": 5.6, "centre_eV": -2.01, "lower_mark_eV": -4.0, "upper_mark_eV": -0.6}}, "shares_within_0.3_eV_of_the_valence_band_top_percent": {"Pd 4d": 53, "Cl 3p": 43, "Ba 5d": 1, "the rest": 3}, "shares_within_0.3_eV_of_the_conduction_band_bottom_percent": {"Cl 3p": 49, "Pd 4d": 45, "Ba 5d": 1, "the rest": 5}, "shares_of_the_highest_filled_state_percent": {"Pd 4d": 66, "Cl 3p": 27, "Ba 5d": 1, "the rest": 6}, "shares_of_the_lowest_empty_state_percent": {"Cl 3p": 48, "Pd 4d": 44, "Ba 5d": 2, "the rest": 6}}, "structure": {"cell": {"a": 9.343, "b": 6.056, "c": 8.857, "beta": 90.59}, "sites": [["Ba", "4e", 0.2739, 0.0699, 0.6274], ["Pd", "2a", 0, 0, 0], ["Cl", "4e", 0.0351, 0.1905, 0.3505], ["Cl", "4e", 0.2412, 0.58, 0.4799], ["Cl", "4e", 0.4197, 0.0834, 0.3238]], "relaxed_in": "r²SCAN+rVV10", "starting_structure": "a calculated one from the Open Quantum Materials Database"}, "ground_state": {"method": "r²SCAN+rVV10", "program": "our DFT code", "energy_above_hull_meV_per_atom": 13, "magnetic_order": "none"}, "notes_on_the_results": {"notes": ["The highest energy at which Ba 5p holds most of the states is −10.65 eV, and the next band begins 5.90 eV above that."]}, "run_times": {"this_property": ["Our DFT code, r²SCAN+rVV10 single point with density of states, 2 runs (18 atoms, 36 k-points, 378-point k-mesh for the density of states): 62 s to 1.7 min each on 16 vCPUs (Intel Xeon).", "Of these, the runs added for the analysis of the shells (methods run: r²SCAN+rVV10) used 17 vCPU-minutes.", "Of these, the runs added for the analysis of the band edges (methods run: r²SCAN+rVV10) used 27 vCPU-minutes.", "A calculation may also rest on runs that weren't added for it."]}}